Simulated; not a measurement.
{"formula": "CrVMo2O6", "space_group": "R3", "property": "surface energy and band edges", "of": {"face": "(1 0 -1 4)", "terminations": ["half a plane of O, with 2 O at 0.77 Å and 2 Mo at 1.05 Å beneath it as cut", "half a plane of O, with 2 O at 0.97 Å and CrV at 1.15 Å beneath it as cut"]}, "method": {"name": "r²SCAN+U (U = 1 eV on Cr, 1 eV on V and 2.7 eV on Mo) on a slab", "program": "our DFT code", "known_error": "We haven't tested such a face's values against measurement."}, "notes": ["The slab was started in the crystal's magnetic order, and no other was tried at the face.", "The moments are sizes, for each element's outermost atoms, however deep those lie. Each is within a sphere whose radius is about 0.4 of its atom's shortest bond, so a change in that bond at the face changes the value by that alone.", "The cut leaves half of one plane on each side, and a face that ends in a whole plane can have very different values.", "The cut breaks 10.2 Mo–O (2.11 to 2.13 Å), 7.6 Cr–O (1.98 to 2.07 Å) and 2.5 V–O (2.12 Å) bonds per nm², for the two new faces together.", "The slab's two sides differ, so its energy and stress are their means, and any pair of numbers is in the order of the terminations.", "The slab is bare and stoichiometric. A learned potential (PET-OMat) chose its cut and starting positions, from which r²SCAN+U relaxed it, with its middle held. A reconstruction may have been missed.", "The remaining notes are on the crystal's structure and ground state.", "In r²SCAN+U, our DFT code puts Mo₂O₃, of which our lists have no measured sample, 0.2 eV per Mo below a mixture of Mo and MoO₂, with the metal at its fitted energy. VASP, whose U acts on other orbitals, puts it 0.1 eV above. So the energy of a reaction in which trivalent Mo changes its valence is unsure by a few tenths of an eV per Mo, which can bear on the energy above the hull.", "The gap in r²SCAN+U may be too narrow, but a U on Mo or W can also open a gap in a crystal that is really a metal.", "r²SCAN+U can choose the wrong magnetic order, or give one to a crystal that really has none."], "caution": "Some of these results are doubtful; see the notes after them.", "structure": {"cell": {"a": 5.167, "c": 14.234}, "sites": [["Cr", "3a", 0, 0, 0], ["V", "3a", 0, 0, 0.4971], ["Mo", "3a", 0, 0, 0.1941], ["Mo", "3a", 0, 0, 0.6923], ["O", "9b", 0.0112, 0.3705, 0.2615], ["O", "9b", 0.0219, 0.7051, 0.0935]], "relaxed_in": "r²SCAN+U (U = 1 eV on Cr, 1 eV on V and 2.7 eV on Mo)", "starting_structure": "a calculated one from the Alexandria database", "slab": {"atoms": 120, "thickness_A": 16.7, "surface_cell": {"a": 5.17, "b": 15.25, "gamma": 90.0}}}, "values": {"mean_surface_energy_J_per_m2": 1.74, "ionisation_energy_eV": null, "electron_affinity_eV": null, "mean_tensile_surface_stress_averaged_over_directions_N_per_m": 0.7, "outer_atoms_move_out_from_slab_middle_A": [{"O": -0.18}, {"O": -0.28}], "moment_within_spheres_of_topmost_atoms_μB": [{"Mo": 1.58, "V": 0.64, "Cr": 2.82}, {"Mo": {"least": 1, "greatest": 1.51}, "V": 1.4, "Cr": 2.79}], "their_moment_within_spheres_in_the_crystal_μB": [{"Mo": 1.68, "V": 1.48, "Cr": 2.43}, {"Mo": 1.68, "V": 1.48, "Cr": 2.43}]}, "ground_state": {"method": "r²SCAN+U", "program": "our DFT code", "energy_above_hull_meV_per_atom": 29, "magnetic_order": "antiferromagnetic", "kind_of_order_is_decided_in_this_method": false}, "notes_on_the_results": {"notes": ["Once relaxed, the slab seems to have an electric field inside, which tilts its levels from one face to the other. So its levels are unreliable, and aren't given as values.", "The surface stress isn't converged with thickness: a thinner slab gives 1.0 N/m.", "In the slab's middle, the orbitals that have a U started from the crystal's own filling. Near its faces they went on from a thinner slab's, which had started from that too. The free atoms were slightly shaken. Some or all of the outer Cr, Mo and V ions ended in another filling than the crystal's. The outer ions' other fillings weren't searched, and one may lie lower.", "The remaining notes are on the crystal's structure and ground state.", "The magnetic order is undecided, since the lowest states are too close to rank with confidence."]}, "run_times": {"this_property": ["The learned potential PET-OMat, first guess at the structure, which DFT may not use (20 atoms): 10 s on 4 vCPUs (AMD EPYC).", "The learned potential PET-OMat, screening and relaxations of candidate slabs, 8 runs: from 8 s (at most 96 atoms) to 6.0 min (at most 200 atoms, 7 faces) on 16 vCPUs (AMD EPYC), summing to 17 min.", "Our DFT code, r²SCAN+U single point, 27 runs (spin-polarised): from 20 s (20 atoms, 90 k-points) to 18 min (60 atoms, 121 k-points, cell with vacuum) on 16 vCPUs, summing to 2.8 h.", "Our DFT code, r²SCAN+U single point, 4 runs (20 atoms, spin-polarised): from 23 s (48 k-points) to 37 s (80 k-points) on 4 vCPUs (AMD EPYC), summing to 1.9 min.", "Our DFT code, r²SCAN+U single point, 2 runs (44 k-points, spin-polarised, cell with vacuum): 33 min (120 atoms) and 85 min (160 atoms) on 32 vCPUs (Intel Xeon).", "Our DFT code, r²SCAN+U relaxation in a fixed cell, 10 runs (spin-polarised): from 34 s (20 atoms, 72 k-points, 5 steps) to 13 min (120 atoms, 9 k-points, cell with vacuum, 7 steps) on 16 vCPUs (Intel Xeon), summing to 48 min.", "Our DFT code, r²SCAN+U single point with band energies, 2 runs (120 atoms, 12 k-points, spin-polarised, cell with vacuum): 8.8 min (bands at 22 k-points) and 15 min (bands at 17 k-points) on 16 vCPUs.", "Our DFT code, r²SCAN+U single point with band energies (20 atoms, 32 k-points, bands at 1 k-point, spin-polarised): 11 s on 4 vCPUs (AMD EPYC).", "Our DFT code, HSE06 single point with band energies (20 atoms, 32 k-points, bands at 4 k-points, spin-polarised): 82 s on 16 vCPUs (AMD EPYC).", "Our DFT code, HSE06 single point, unfinished (80 atoms, 8 k-points, spin-polarised, cell with vacuum): 5.0 h on 32 vCPUs (AMD EPYC).", "Our DFT code, HSE06 single point (80 atoms, 4 k-points, spin-polarised, cell with vacuum): 2.4 h on 32 vCPUs (Intel Xeon).", "Together these used 371 vCPU-hours.", "These runs were for 10 cuts of its faces together."]}}